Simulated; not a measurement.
{"molecule": "WMe", "what": "The cross section and rate for the ionisation of methyltungsten by electrons, with its polarisability, in the gas", "formula": "CH3W", "ligands": {"Me": "methyl"}, "about": "Each species is calculated as one molecule in vacuum, in its lowest form found. Molecules are chosen to fill series, and some have never been made.", "series": ["The ions of MMe, in the gas", "The ions of WX, in the gas", "The ions of WOₙMe, in the gas", "The ions of WMeₙ, in the gas"], "method": {"structure": "The lowest form found of the neutral, a sextet, from starts that the learned potential OrbMol-v2 proposed. It was relaxed in ωB97X-D3(BJ), in PySCF.", "cross_section": "The binary-encounter-Bethe (BEB) model of Kim and Rudd (Phys. Rev. A 50, 3954), a formula with no fitted constant, on the binding and kinetic energies of Hartree–Fock orbitals from PySCF 2.15.1. Those are in def2-TZVP. The level with the largest share (99%) of the orbital that ωB97X-D3(BJ)'s ion lacks is moved to ωB97M-V's vertical ionisation energy, as is any that lies above that, and the others keep Hartree–Fock's energies, which are often too deep. The rates depend strongly on those levels, so they're rougher than the peak. It's the total over all the ions that a collision gives, but leaves out excitation followed by autoionisation. Orbitals of like energies are listed together. Atoms beyond Ne have that basis uncontracted, and SBKJC core potentials, after Huo and Kim (Chem. Phys. Lett. 319, 576). Ionisation from those cores is left out.", "on_G₀W₀'s_levels": "The same sum, on ωB97X-D3(BJ)'s orbitals in that basis, with their binding energies from PySCF's G₀W₀ (density-fitted, by analytic continuation), and with no level moved. Each estimates a band of the photoelectron spectrum, without spin–orbit coupling, though beyond about 20 eV a real band often breaks up into satellites. Levels that DFT puts deeper than 40 eV only keep DFT's energies, and are marked so. A level's make-up is Löwdin's, in the free atoms' orbitals. Each spin has levels of its own, which only roughly stand for the ion's multiplets.", "dipole_and_polarisability": "ωB97M-V without its VV10 term, in PySCF, with all electrons in x2c-TZVPPall and diffuse functions. The polarisability is the electronic part alone, from the dipole in small static fields."}, "checks_against_measurements": ["On 1 measured peak cross section of a transition metal's compound, BEB on Hartree–Fock's levels is off by 0.30 Å² (2.0%), but that is too few to judge. BEB on G₀W₀'s levels is off by 9.7%.", "The rates, and the cross sections away from the peak, aren't checked.", "On 23 measured first photoelectron bands of transition metals' compounds (mostly closed shells), G₀W₀ is off by a mean of 0.25 eV (2.6%) and at most 0.7 eV, which passes the limit of 5% that was set beforehand. Their deeper levels aren't checked.", "On 16 measured polarisabilities (of hydrides, halides, three metallocenes and OsO4), ωB97M-V is off by a mean of 0.31 Å³ (3.6%), which passes the limit of 6% that was set beforehand, as do its trends. It had no case like this one, so this counts as unchecked."], "vertical_ionisation_energy_eV": {"ωB97M-V": 7.4, "PBE0-D3(BJ)": 7.53, "r²SCAN-D4": 7.56, "B2GP-PLYP-D3(BJ)": 7.36, "CCSD(T)": 7.45}, "Hartree–Fock_orbitals_[binding_eV,kinetic_eV,electrons]": [[8.2, 18.8, 1], [8.9, 42.4, 2, "moved to the ionisation energy"], [9.1, 42.2, 2], [10.5, 31.2, 1], [10.7, 30.6, 1], [14.2, 25.0, 4], [24.2, 33.0, 2], [48.1, 50.8, 3], [54.5, 48.5, 3], [89.2, 37.0, 1], [93.5, 35.8, 1], [304.0, 435.9, 2]], "BEB_cross_section_Å²": {"8 eV": 0.131, "10 eV": 0.982, "12 eV": 2.11, "15 eV": 3.72, "20 eV": 6.08, "30 eV": 8.69, "50 eV": 10.2, "70 eV": 10.3, "100 eV": 9.64, "200 eV": 7.35, "500 eV": 4.21, "1000 eV": 2.52}, "its_peak": {"eV": 60, "Å²": 10.3}, "BEB_rate_coefficient_for_Maxwellian_electrons_m³_per_s": {"kT = 2 eV": {"value": 1.1e-15, "with_the_methods'_highest_and_lowest_ionisation_energies": [1e-15, 1.1e-15]}, "kT = 3 eV": {"value": 5.8e-15, "with_the_methods'_highest_and_lowest_ionisation_energies": [5.6e-15, 5.9e-15]}, "kT = 5 eV": {"value": 2.6e-14, "with_the_methods'_highest_and_lowest_ionisation_energies": [2.5e-14, 2.6e-14]}, "kT = 10 eV": {"value": 9.9e-14, "with_the_methods'_highest_and_lowest_ionisation_energies": [9.7e-14, 9.9e-14]}}, "on_G₀W₀'s_levels": {"G₀W₀_levels_[binding_eV,kinetic_eV,electrons,make-up]": [[7.5, 42.0, 2, "93% W 5d"], [7.8, 41.6, 2, "100% W 5d"], [8.2, 20.2, 1, "69% W 6s, 29% W 5d"], [9.8, 31.3, 1, "69% C 2p"], [10.4, 31.4, 1, "61% C 2p"], [13.5, 25.5, 4, "57% C 2p, 36% H 1s"], [21.3, 33.9, 2, "52% C 2s, 41% H 1s"], [45.1, 50.5, 3, "99% W 5p", "DFT's"], [48.1, 49.3, 3, "99% W 5p", "DFT's"], [81.2, 37.3, 1, "99% W 5s", "DFT's"], [83.3, 36.8, 1, "99% W 5s", "DFT's"], [278.4, 435.5, 2, "99% C 1s", "DFT's"]], "BEB_cross_section_Å²": {"8 eV": 0.151, "10 eV": 1.27, "12 eV": 2.55, "15 eV": 4.38, "20 eV": 6.88, "30 eV": 9.66, "50 eV": 11.2, "70 eV": 11.2, "100 eV": 10.5, "200 eV": 7.95, "500 eV": 4.53, "1000 eV": 2.71}, "its_peak": {"eV": 59, "Å²": 11.3}, "BEB_rate_coefficient_for_Maxwellian_electrons_m³_per_s": {"kT = 2 eV": 1.3e-15, "kT = 3 eV": 6.9e-15, "kT = 5 eV": 3e-14, "kT = 10 eV": 1.1e-13}, "agreement": "Its first level, at 7.50 eV, is within 1% of ωB97M-V's vertical ionisation energy without its spin–orbit shift. Its peak is 9% above that on Hartree–Fock's levels, and its rate at kT = 3 eV is 19% above theirs."}, "in_ωB97M-V": {"dipole_moment_D": 1.19, "mean_polarisability_Å³": 11.3}, "atoms_in_ωB97X-D3(BJ)_Å": "W 0.000 0.000 0.000; C 0.704 -0.512 1.937; H 0.767 -1.601 2.063; H 1.705 -0.098 2.119; H 0.037 -0.125 2.719", "run_times": ["ωB97X-D3(BJ) relaxations of a neutral species, with its vibrations, and its single points in four functionals and with spin–orbit coupling, and its ions at that structure, its Hartree–Fock orbitals and its dipole in small fields, in PySCF (5 atoms): 548 s on 4 vCPUs (AMD EPYC).", "ωB97X-D3(BJ) single points of a neutral and its cation, with the neutral's Hartree–Fock orbitals and G0W0 levels, in PySCF (5 atoms): 27 s on 4 vCPUs (AMD EPYC)."]}